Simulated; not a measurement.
{"formula": "AlP", "space_group": "P6_3mc", "property": "Seebeck coefficient against doping and temperature", "of": {"carriers": "holes"}, "method": {"name": "Boltzmann equation at a constant relaxation time, on HSE06's bands with spin–orbit coupling, as our own script fitted them to its levels and r²SCAN's", "program": "The DFT code and BoltzTraP2 26.3.1", "known_error": "In our only tests with gaps over 1 eV in r²SCAN, on three oxides and TiCoSb, whose gaps reach 2.2 eV, it fell short of all 14 measured coefficients, typically by a third."}, "notes": ["BoltzTraP2 interpolated the bands from 270 k-points that symmetry leaves distinct, and misses further points near the edges by about 1 meV.", "Each mass is that of one parabolic band with as many holes and the same conductivity or Seebeck coefficient.", "The values without an axis are for grains of all orientations side by side.", "While one sign of carrier conducts, the coefficient depends on how the relaxation time changes with energy, and not on its length. The second set of values has scattering in proportion to the density of states, which in doped crystals missed measurements by more, nearly always falling short, and sometimes had the wrong sign.", "Doping only moves the Fermi level in the static crystal's bands, which is crude at 10²¹ per cm³. Phonon drag and polarons are left out, and whether the crystal can be so doped or so heated isn't calculated.", "The remaining notes are on the crystal's structure and ground state.", "The gap in r²SCAN is typically 20 to 30% too narrow, by our tests."], "caution": "Some of these results are doubtful; see the notes after them.", "structure": {"cell": {"a": 3.868, "c": 6.35}, "sites": [["Al", "2b", "1/3", "2/3", 0], ["P", "2b", "1/3", "2/3", 0.3748]], "relaxed_in": "r²SCAN", "starting_structure": "a calculated one from the Alexandria database"}, "values": {"net_doping_per_cm3": [1e+18, 1e+19, 1e+20, 1e+21], "seebeck_coefficient_microvolt_per_K": {"300 K": [527, 333, 158, 53], "600 K": [636, 439, 248, 99], "900 K": [699, 501, 307, 137]}, "seebeck_coefficient_with_scattering_by_density_of_states_microvolt_per_K": {"300 K": [430, 245, 107, 32], "600 K": [558, 362, 183, 61], "900 K": [625, 428, 238, 90]}, "seebeck_coefficient_by_axis_microvolt_per_K": {"a": {"300 K": [525, 332, 157, 51], "600 K": [632, 434, 244, 96], "900 K": [693, 496, 301, 134]}, "c": {"300 K": [532, 337, 162, 57], "600 K": [648, 450, 260, 106], "900 K": [712, 514, 319, 144]}}, "conductivity_over_relaxation_time_1e18_per_ohm_m_s": {"300 K": [0.029, 0.29, 2.9, 30], "600 K": [0.029, 0.29, 3.0, 30], "900 K": [0.03, 0.3, 3.0, 30]}, "conductivity_over_relaxation_time_by_axis_1e18_per_ohm_m_s": {"a": {"300 K": [0.032, 0.32, 3.2, 30], "600 K": [0.032, 0.32, 3.1, 30], "900 K": [0.031, 0.31, 3.1, 30]}, "c": {"300 K": [0.023, 0.23, 2.4, 29], "600 K": [0.025, 0.25, 2.6, 29], "900 K": [0.027, 0.27, 2.7, 29]}}, "fermi_level_below_the_valence_band_top_eV": {"300 K": [-0.08, -0.02, 0.06, 0.25], "600 K": [-0.23, -0.11, 0.02, 0.24], "900 K": [-0.41, -0.23, -0.04, 0.22]}, "conductivity_mass_in_electron_masses": {"300 K": [0.96, 0.96, 0.96, 0.94], "600 K": [0.96, 0.96, 0.95, 0.94], "900 K": [0.95, 0.95, 0.95, 0.95]}, "seebeck_mass_in_electron_masses": {"300 K": [1.3, 1.3, 1.4, 1.8], "600 K": [1.5, 1.5, 1.6, 1.8], "900 K": [1.6, 1.6, 1.7, 1.8]}, "highest_power_factor_over_relaxation_time_1e10_W_per_m_K2_s": {"300 K": 8.7, "600 K": 29, "900 K": 56}, "doping_at_that_power_factor_per_cm3": {"300 K": 7e+20, "600 K": 1e+21, "900 K": 1e+21}, "seebeck_coefficient_at_that_power_factor_microvolt_per_K": {"300 K": 63, "600 K": 101, "900 K": 137}, "with_a_coefficient_of_at_least_100_microvolt_per_K": {"highest_power_factor_over_relaxation_time_1e10_W_per_m_K2_s": {"300 K": 7.9}, "doping_at_that_power_factor_per_cm3": {"300 K": 3e+20}, "seebeck_coefficient_at_that_power_factor_microvolt_per_K": {"300 K": 101}}, "gap_of_these_bands_eV": 2.65}, "ground_state": {"method": "r²SCAN", "program": "dft", "energy_above_hull_meV_per_atom": 5, "magnetic_order": "none"}, "notes_on_the_results": {"notes": ["The bands are r²SCAN's, corrected by a fit to HSE06's own levels at 58 k-points. Near the edges the fit misses a point that is left out of it by about 2 meV, on average.", "The bands have a gap of 2.65 eV, against a gap of 2.28 eV in r²SCAN with spin–orbit coupling.", "Within 0.3 eV of their top, the valence bands have maxima at Γ (one valley), at Γ (one valley, 0.04 eV lower) and at Γ (one valley, in one spin–orbit branch, 0.16 eV lower). Where the coupling parts the spins, a valley that is named for a point may lie beside it.", "The highest power factor is sought among the dopings of 10¹⁷ to 10²¹ per cm³ that give the coefficient the carriers' own sign, and leave the Fermi level within 0.5 eV of the gap. At 900 K it is still rising at one of those limits. At 300 K its coefficient is under 100 μV/K in size, so the carriers' own conduction of heat would leave a poor thermoelectric.", "The remaining notes are on the crystal's structure and ground state.", "The crystal lies 5 meV per atom above another structure of this formula, a measured one (COD 9008831) in space group F-43m."]}, "run_times": {"this_property": ["r²SCAN+SOC single point with band energies, 4 runs (4 atoms, 144 k-points): from 8 s (bands at 10 k-points) to 13 s (bands at 56 k-points) on 4 vCPUs (AMD EPYC), summing to 41 s.", "r²SCAN+SOC single point with band energies (4 atoms, 144 k-points, bands at 138 k-points): 7 s on 16 vCPUs (AMD EPYC).", "Gaussian-process model of a hybrid's correction to the bands, 3 runs: 1 to 2 s each on 4 vCPUs (AMD EPYC), summing to 4 s.", "HSE06+SOC single point with band energies, 2 runs (4 atoms, 75 k-points, light settings): 31 s (bands at 20 k-points) and 35 s (bands at 28 k-points) on 16 vCPUs (AMD EPYC).", "BoltzTraP2, band interpolation and Boltzmann transport (4 atoms, 14 bands, 270 irreducible k-points): 8 s on 4 vCPUs (AMD EPYC).", "BoltzTraP2, band interpolation and search for valleys (4 atoms, 14 bands, 270 irreducible k-points): 5 s on 4 vCPUs (AMD EPYC).", "Together these used 23 vCPU-minutes."]}}